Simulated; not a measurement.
{"formula": "Ti4GaC2P", "space_group": "P-6m2", "property": "optical response and colour of a metal", "method": {"name": "r²SCAN", "program": "dft", "known_error": "In our tests on 21 metals, its reflectance near 633 nm missed the measured one by 4 percentage points in the median, but by 19 to 28 in copper, TiN and AuAl₂, and in an earlier test by 38 in VN."}, "notes": ["The spectrum is that of independent particles, without local fields or spin–orbit coupling. The free electrons' damping isn't calculated, but taken as 0.1 eV. The transitions between bands are smeared by 0.1 eV, and their lifetimes, which would smooth peaks and dips, are left out.", "A reflectance is a flat surface's at normal incidence, and the colour is that of its mirror reflection in daylight. They and ε are means over polarisations. The film is free-standing and has that mean ε, and the sunlight is AM1.5G. The sphere is far smaller than the wavelength, and a value for a range is a mean over photon energy.", "The lowest plasmon is taken as the first energy at which ε₁ rises through zero with an ε₂ under 2, or under 5 if that zero is sharp. The strongest peak of energy loss can lie far higher. Over 8 eV ε₁ often grazes zero, so the plasmon can be many eV wide, and another zero could have counted. Its energy hasn't been tested against measurement."], "values": {"unscreened_plasma_energy_of_free_electrons_eV": 3.94, "least_unscreened_plasma_energy_over_polarisations_eV": 2.63, "polarisation_of_plasmon_and_onset": "across c", "lowest_plasmon_eV": 17.32, "interband_onset_eV": null, "reflectance_percent": {"450 nm": 47, "550 nm": 48, "633 nm": 47, "650 nm": 47}, "permittivity_at_633_nm": {"ε1": 6.2, "ε2": 18}, "interband_ε2": {"0.5 eV": 33, "0.75 eV": 19, "1 eV": 16, "1.25 eV": 23, "1.5 eV": 22, "2 eV": 18, "3 eV": 14, "5 eV": 12}, "colour_CIELAB": {"L*": 75, "a*": 0, "b*": 1, "C*": 1}, "sunlight_absorbed_by_an_opaque_piece_percent": 48, "daylight_through_a_10_nm_film_percent": 25, "width_of_hyperbolic_range_eV": 0.0, "absorption_of_a_small_sphere_in_water_um2_per_um3": {"400 to 700 nm": 13, "700 to 1350 nm": 5.8}, "mean_interband_ε2_from_800_to_2500_nm": 21}, "structure": {"cell": {"a": 3.128, "c": 12.392}, "sites": [["Ti", "2g", 0, 0, 0.3607], ["Ti", "2h", "1/3", "2/3", 0.1748], ["Ga", "1a", 0, 0, 0], ["C", "2i", "2/3", "1/3", 0.2648], ["P", "1d", "1/3", "2/3", 0.5]], "relaxed_in": "r²SCAN", "starting_structure": "a calculated one from the Open Quantum Materials Database"}, "ground_state": {"method": "r²SCAN", "program": "dft", "energy_above_hull_meV_per_atom": 47, "magnetic_order": "none"}, "notes_on_the_results": {"notes": ["The free electrons' plasma energy is 3.94 eV (4.5 across c and 2.6 along c). The plasmon is given for light polarised across c, where the crystal conducts best. That polarisation's ε₁ first rises through zero at 1.04 eV, but with an ε₂ of 18 that is too damped to count as a plasmon. The lowest zero that is sharp, or has little loss, is the plasmon at 17.32 eV.", "Up to 8 eV, the mean ε₂ of the transitions between bands has a local peak of 23 at 1.4 eV. For light polarised across c, the ε₂ of the transitions between bands is already over 1 at 0.3 eV, the lowest energy that is looked at, so no onset is given. A clear window, in which it stays under 1 just above the plasmon, is looked for only where the plasmon lies under 5 eV.", "At 633 nm, depending on the polarisation, it reflects 45% across c and 52% along c, a contrast of 7 points.", "The absorption of a small sphere of it in water has no strong, clear peak between 0.5 and 5 eV, but rises to 40 μm² per μm³ by 5 eV. The sphere's plasmon needs ε₁ near −3.5 and a small ε₂.", "From 4.77 eV to 5.36 eV, ε₁ is negative for one polarisation and positive for another, and that is the widest of several such stretches. But to count as hyperbolic it has to be larger in size than ε₂ in both, and no such range is 0.05 eV wide. Within that stretch it comes nearest at 5.14 eV, where ε is −2.0 + 11i across c and 2.7 + 15i along c."]}, "run_times": {"this_property": ["r²SCAN single point with independent-particle optics (8 atoms, 784 k-points, 92 bands, k·p interpolation between the k-points): 64 s on 4 vCPUs (AMD EPYC)."]}}